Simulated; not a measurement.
{"formula": "La3Cu3Bi4", "space_group": "I-43d", "property": "point defect", "of": {"defect": "V on Cu's site"}, "method": {"name": "HSE06 supercell at one k-point, with the atoms held where r²SCAN+rVV10 left them after a search in PBEsol, and corrected for its size", "program": "VASP 6.6.1, with our DFT code for the band gap and the permittivities, our DFT code for the step to the valence-band top, and pydefect 0.10.1 for the correction", "known_error": "Twelve levels of V to Ni in five semiconductors, none an oxide or halide, lay 0.2 eV too near the valence band on average and up to 0.75. Any check of this hybrid's levels against measurement, here or in the notes, used r²SCAN's step from the supercell's highest filled level to the valence-band top. None was repeated with the hybrid's own step, which is used here. That step is calculated in our DFT code, and is taken to be the same in VASP."}, "notes": ["Charges from +4 to −2 were calculated, in a supercell of 60 atoms whose images lie 10.0 Å apart. There, at one mean-value k-point, away from Γ, VASP relaxed 38 defect structures with PBEsol, and then, with r²SCAN+rVV10, the best at each charge that the defect held. A relaxation stops, often at its first step in the second functional, once it is predicted to gain under 4 meV more in the first or 8 meV in the second, and that gain is counted. One that runs out of steps may have up to 50 meV left. The size correction (after Kumagai and Oba) uses a static permittivity of 28, from our DFT code's perturbation theory with r²SCAN. That functional gives this crystal a direct gap of only 0.49 eV, so the permittivity is a rough one, from a coarse k-mesh that avoids the points of high symmetry.", "Only the nearest neighbours are listed, so longer bonds may be left out.", "The remaining notes are on the crystal's structure and ground state.", "The ground state's band edges weren't searched for again with spin–orbit coupling, so its gap with that may be too wide. The ground state's two gaps alone don't show whether spin–orbit coupling has inverted the bands.", "With spin–orbit coupling a gap in r²SCAN+rVV10 is usually too narrow, unless the bands are inverted, so it needn't be nearer the real one than the gap without."], "caution": "Some of these results are doubtful; see the notes after them.", "structure": {"cell": {"a": 10.024}, "sites": [["La", "12a", 0.375, 0, 0.25], ["Cu", "12b", 0.875, 0, 0.25], ["Bi", "16c", 0.0805, 0.0805, 0.0805]], "relaxed_in": "r²SCAN+rVV10", "starting_structure": "a calculated one from the Materials Project"}, "values": {"host_band_gap_eV": 0.54, "stable_charges": [0, -1], "transition_levels": [{"charges": "0/-1", "above_valence_band_eV": null, "below_conduction_band_eV": null}]}, "ground_state": {"method": "r²SCAN+rVV10", "program": "our DFT code", "energy_above_hull_meV_per_atom": 8, "magnetic_order": "none"}, "notes_on_the_results": {"notes": ["VASP then ran HSE06 on six of the defect's structures and on the perfect cell, with the atoms held. Those are the states that were stable in r²SCAN or might become so, with any other spin that lay lowest in PBEsol but that neither of the two could hold, and the hybrid hasn't tested any other charge. The valence-band top is the perfect cell's highest level, moved by HSE06's own step from its k-point to the true top, and the gap of 0.5 eV is HSE06's by our DFT code. These values leave out spin–orbit coupling, which narrows the ground state's gap by 0.21 eV. The step from the perfect cell's highest filled level to the valence-band top is 0.19 eV, by two HSE06 runs in our DFT code on r²SCAN+rVV10's structures: the perfect supercell at its one k-point, and the crystal's own cell on a k-mesh. Having only one k-point shifts that level, usually downwards through the exact exchange, and counting the step from it cancels that error.", "A carrier that is widely spread in r²SCAN isn't shown to be localised in the hybrid. In so small a cell its exchange with itself and the size correction then make its level too deep, so that isn't settled. In our tests such acceptors came out 0.15 to 0.35 eV deeper than measured.", "As the Fermi level rises through the gap, the defect's charge goes from 0 to −1. (0/−1) isn't settled, and came out 0.33 eV above the valence-band top and 0.20 eV below the conduction-band bottom. No positive state was found to be stable in the gap (though the crossing (+1/0) lies only 0.03 eV inside the valence band).", "Counting from the valence-band top, the study from r²SCAN+rVV10's energies, in the same gap, has (0/−1) at 0.17 eV.", "At a charge of 0, with four unpaired electrons and 83% of the atoms' spin on one V, it has 4 Bi at 2.79 to 2.88 Å and 4 La at 3.12 Å, where Cu had 4 Bi at 2.79 Å and 4 La at 3.07 Å. At a charge of −1, with five unpaired electrons and 77% of the atoms' spin on one V, it has 4 Bi at 2.86 Å and 4 La at 3.08 Å, where Cu had 4 Bi at 2.79 Å and 4 La at 3.07 Å.", "In HSE06 some of the charge is in a band at a charge of +4, +2 and −2, so those are left out.", "Where V has a partly filled d or f shell, its levels are less sure, since its structures and spins come from semilocal functionals, and a hybrid too can misplace such a shell. Much of the conduction-band bottom lies on La, whose 4f levels r²SCAN+rVV10 misplaces, so the defect's levels are less sure than usual.", "The remaining notes are on the crystal's structure and ground state.", "In r²SCAN+rVV10, a gap as narrow as this crystal's is often half the real one, or less."]}, "run_times": {"this_property": ["Our DFT code, r²SCAN single point, 2 runs (20 atoms): 20 s (3×3×3 k-mesh) and 39 s (5×5×5 k-mesh) on 4 vCPUs (AMD EPYC).", "Our DFT code, r²SCAN single point with band energies (20 atoms, 4×4×4 k-mesh, bands at 20 k-points): 22 s on 16 vCPUs (AMD EPYC).", "Our DFT code, r²SCAN single point with band energies, 2 runs (20 atoms): 52 s (4×4×4 k-mesh, bands at 9 k-points) and 57 s (32 k-points, bands at 4 k-points) on 4 vCPUs.", "Our DFT code, HSE06 single point with band energies (20 atoms, 3×3×3 k-mesh, bands at 1 k-point): 3.3 min on 16 vCPUs (AMD EPYC).", "Our DFT code, r²SCAN DFPT permittivity and Born charges with their ground state (20 atoms, 3×3×3 k-mesh): 76 s on one H100 GPU.", "Our DFT code, r²SCAN DFPT Γ-point phonons with their ground state (20 atoms, 3×3×3 k-mesh): 2.3 min on one H100 GPU.", "pydefect, finite-size charge corrections, 44 runs: 2 to 3 s each on 4 vCPUs (AMD EPYC), summing to 1.8 min.", "Our DFT code, HSE06 single point of the perfect supercell for the step to the valence-band top (60 atoms, 1 k-point): 28 s on 16 vCPUs (Intel Xeon).", "Our DFT code, HSE06 single point with band edges for the step to the valence-band top (20 atoms, 64 k-points): 50 s on 16 vCPUs (Intel Xeon).", "Its runs, timed or not, include those on the perfect crystal, and the semilocal search for the defect's structures."]}}